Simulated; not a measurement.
{"formula": "SrFeN3", "space_group": "Cmcm", "property": "effective masses", "method": {"name": "r²SCAN without spin–orbit coupling or phonons, as the bare bands' conductivity masses, averaged over each edge's carriers at 300 K", "program": "The DFT code and BoltzTraP2 26.3.1", "known_error": "We have no test on magnets, whose masses depend strongly on the functional."}, "notes": ["A carrier's mass is the harmonic mean over directions.", "The distance to the next band is the least at one k-point, among the states within 0.1 eV of the edge.", "The moments are held in their order, which a real crystal may have lost at 300 K. Another order, even of nearly the same energy, can halve or double a heavy mass.", "Coordinates of k are in the reciprocal axes of the conventional cell.", "The remaining notes are on the crystal's structure and ground state.", "r²SCAN can choose the wrong magnetic order, or give one to a crystal that really has none."], "caution": "Some of these results are doubtful; see the notes after them.", "structure": {"cell": {"a": 4.071, "b": 11.979, "c": 5.662}, "sites": [["Sr", "4c", 0, 0.3828, 0.25], ["Fe", "4c", 0, 0.0933, 0.25], ["N", "4a", 0, 0, 0], ["N", "8g", 0.1509, 0.6917, 0.25]], "relaxed_in": "r²SCAN", "starting_structure": "a calculated one from the Alexandria database"}, "values": {"electron_mass_mₑ": 1.2, "electron_masses_by_direction_mₑ": {"along a": 0.57, "along c": 2.0, "along b": 5.9}, "electron_density_of_states_mass_mₑ": 1.8, "effective_density_of_conduction_states_at_300_K_per_cm3": 5.9e+19, "conduction_bottom_at": "Γ", "distance_to_the_next_conduction_band_of_its_spin_eV": 0.53, "hole_mass_mₑ": 2.0, "hole_masses_by_direction_mₑ": {"along c": 1.4, "along a": 1.8, "along b": 5.4}, "hole_density_of_states_mass_mₑ": 3.4, "effective_density_of_valence_states_at_300_K_per_cm3": 1.5e+20, "valence_top_at": "near k = (0.28, 0.95, 0)", "distance_to_the_next_valence_band_of_its_spin_eV": 1.24}, "ground_state": {"method": "r²SCAN", "program": "dft", "energy_above_hull_meV_per_atom": 0, "magnetic_order": "antiferromagnetic"}, "notes_on_the_results": {"notes": ["The gap of these bands, 0.19 eV, is well under HSE06's, 1.51, but HSE06 can overstate the gaps of such compounds, so either may be the nearer.", "The real crystal may be a metal, without these band edges.", "The remaining notes are on the crystal's structure and ground state.", "Calculated moments can open a gap as narrow as this crystal's in one that is really a metal, as r²SCAN's do in TaSe₂, though a real gap may also be wider."]}, "run_times": {"this_property": ["r²SCAN single point with band energies, 5 runs (10 atoms, 320 k-points, spin-polarised): from 14 s (bands at 80 k-points) to 24 s (bands at 288 k-points) on 16 vCPUs (AMD EPYC), summing to 89 s.", "r²SCAN single point with band energies (10 atoms, 320 k-points, bands at 1 k-point, spin-polarised): 33 s on 4 vCPUs (AMD EPYC).", "BoltzTraP2, band interpolation and Boltzmann transport (10 atoms, 4 bands, 583 irreducible k-points): 10 s on 4 vCPUs (AMD EPYC).", "Together these used 27 vCPU-minutes."]}}